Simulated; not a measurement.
{"formula": "SrSc4Si5O17", "space_group": "P2_1/m", "property": "phonon spectrum", "method": {"name": "harmonic phonons by finite displacements in r²SCAN", "program": "The DFT code for the forces and phonopy 4.13 for the interpolation, with our own scripts for the force constants and sums", "known_error": "In our tests of r²SCAN on insulators without moments, the highest optical frequency at Γ, without any longitudinal shift, was typically 1.3% from the measured one (91 crystals) and the entropy at 298 K 1.2% (62), with nine in ten within about 6 and 4%, but one soft polar mode was 30% too low."}, "notes": ["The force constants are from frozen waves at 8 distinct wavevectors, on a superlattice that is at least 10 Å across.", "The LO–TO splitting is from Born charges and ε∞ found by perturbation theory with r²SCAN.", "The optical frequencies at Γ are without the shift of the longitudinal modes.", "The sums over the modes are given whether or not the crystal survives to each temperature, and leave out anharmonicity and thermal expansion.", "An instability between the calculated wavevectors could be missed, as could a weak one to a uniform strain.", "The Debye temperature is that of a Debye spectrum with the same mean frequency, and can lie far from the usual one, which rests on the sound waves.", "The dispersion's lines are in the reciprocal axes of the conventional cell, and run from Γ up to the wave that doubles the primitive cell. A point with * is interpolated, which is least sure for the lowest branches, and can make a real mode imaginary. At ζ = 0 the longitudinal modes have their shift for that direction. Only the lowest and the highest modes are listed, and … stands for the rest.", "Wavevectors q are in the reciprocal axes of the conventional cell.", "The remaining notes are on the crystal's structure and ground state.", "The gap in r²SCAN is typically 20 to 30% too narrow, by our tests."], "structure": {"cell": {"a": 5.278, "b": 19.255, "c": 6.565, "beta": 106.56}, "sites": [["Sr", "2e", 0.2322, 0.25, 0.2745], ["Sc", "4f", 0.3042, 0.0381, 0.6124], ["Sc", "4f", 0.3581, 0.6601, 0.0384], ["Si", "2e", 0.0633, 0.25, 0.757], ["Si", "4f", 0.198, 0.0635, 0.0907], ["Si", "4f", 0.234, 0.6328, 0.5154], ["O", "2a", 0, 0, 0], ["O", "2e", 0.3638, 0.25, 0.9084], ["O", "2e", 0.8509, 0.25, 0.8932], ["O", "4f", 0.0239, 0.1833, 0.5979], ["O", "4f", 0.0287, 0.1323, 0.1028], ["O", "4f", 0.092, 0.5595, 0.5352], ["O", "4f", 0.3738, 0.0756, 0.9242], ["O", "4f", 0.3861, 0.0357, 0.3189], ["O", "4f", 0.3896, 0.6707, 0.7339], ["O", "4f", 0.4186, 0.6271, 0.3548]], "relaxed_in": "r²SCAN", "starting_structure": "a calculated one from the Materials Project"}, "values": {"has_imaginary_modes": false, "highest_frequency_cm-1": 1211, "optical_frequencies_at_gamma_cm-1": [48, 69, 78, 86, 98, 106, 109, 115, 116, 116, 121, 128, 132, 133, 133, 142, 143, 148, 149, 155, 156, 168, 169, 172, 178, 178, 181, 184, 186, 189, 207, 210, 217, 223, 230, 232, 233, 237, 240, 243, 248, 252, 254, 261, 263, 263, 271, 273, 273, 275, 285, 287, 291, 299, 305, 308, 310, 314, 320, 324, 326, 331, 335, 345, 350, 352, 352, 355, 355, 357, 359, 363, 366, 367, 376, 379, 383, 386, 393, 394, 396, 399, 404, 414, 418, 430, 434, 436, 445, 459, 466, 468, 470, 479, 485, 486, 490, 490, 499, 501, 504, 512, 515, 517, 525, 529, 533, 540, 549, 551, 554, 556, 559, 566, 573, 573, 579, 585, 591, 670, 673, 680, 685, 714, 718, 850, 851, 861, 865, 865, 868, 885, 886, 894, 908, 924, 924, 931, 931, 934, 937, 938, 939, 946, 947, 961, 962, 966, 976, 977, 1008, 1012, 1015, 1019, 1046, 1056, 1062, 1183, 1205], "highest_longitudinal_frequency_at_gamma_cm-1": 1211, "frequencies_at_zone_boundary_cm-1": {"q = (0, 1/2, 0)": [30, 30, 42, 42, 64, 64, 90, 90, 105, 105, 110, 110, 120, 120, 133, 133, 134, 134, 141, 141, 154, 154, 160, 160, 169, 169, 176, 176, 183, 183, 184, 184, 191, 191, 211, 211, 229, 229, 232, 232, 239, 239, 246, 246, 253, 253, 265, 265, 267, 267, 270, 270, 284, 284, 293, 293, 300, 300, 313, 313, 317, 317, 327, 327, 334, 334, 350, 350, 352, 352, 355, 355, 362, 362, 368, 368, 373, 373, 382, 382, 394, 394, 396, 396, 407, 407, 417, 417, 429, 429, 442, 442, 464, 464, 470, 470, 482, 482, 489, 489, 501, 501, 506, 506, 515, 515, 526, 526, 535, 535, 545, 545, 550, 550, 565, 565, 572, 572, 576, 576, 598, 598, 671, 671, 683, 683, 717, 717, 851, 851, 865, 865, 869, 869, 887, 887, 904, 904, 924, 924, 931, 931, 936, 936, 939, 939, 947, 947, 961, 961, 976, 976, 1003, 1003, 1017, 1017, 1048, 1048, 1060, 1060, 1205, 1205], "q = (1/2, 0, 1/2)": [76, 84, 98, 99, 107, 109, 114, 115, 122, 130, 135, 135, 149, 151, 152, 156, 156, 162, 172, 172, 172, 173, 180, 182, 182, 184, 188, 191, 192, 192, 193, 199, 204, 204, 214, 219, 225, 232, 232, 235, 236, 239, 247, 252, 253, 259, 262, 262, 270, 274, 283, 283, 286, 287, 295, 304, 306, 308, 314, 314, 316, 322, 324, 327, 328, 330, 340, 345, 346, 349, 355, 364, 364, 367, 370, 375, 377, 382, 383, 385, 388, 396, 399, 399, 402, 404, 415, 424, 433, 434, 437, 443, 445, 449, 452, 454, 461, 462, 477, 477, 477, 483, 486, 493, 494, 497, 506, 521, 529, 529, 535, 538, 552, 555, 558, 558, 558, 562, 576, 580, 593, 596, 674, 689, 693, 711, 722, 724, 845, 846, 861, 869, 870, 876, 883, 886, 887, 894, 931, 936, 937, 939, 940, 944, 949, 955, 965, 968, 972, 973, 995, 995, 1007, 1008, 1010, 1015, 1030, 1031, 1051, 1058, 1178, 1180], "q = (1/2, 0, 0)": [78, 85, 95, 104, 106, 106, 108, 113, 114, 116, 121, 129, 130, 131, 135, 137, 147, 151, 162, 162, 163, 166, 168, 174, 176, 179, 181, 185, 186, 189, 197, 197, 198, 200, 203, 204, 209, 210, 214, 220, 223, 232, 240, 245, 250, 254, 261, 262, 266, 267, 268, 276, 280, 292, 293, 294, 297, 300, 302, 308, 312, 316, 323, 325, 330, 331, 335, 336, 339, 341, 364, 367, 369, 370, 371, 373, 376, 377, 383, 384, 387, 392, 399, 402, 402, 410, 412, 419, 420, 430, 434, 445, 445, 450, 453, 455, 476, 477, 484, 491, 497, 497, 501, 505, 512, 515, 519, 525, 530, 536, 538, 538, 540, 544, 553, 558, 565, 573, 578, 578, 596, 596, 669, 684, 685, 701, 727, 730, 855, 856, 864, 867, 870, 874, 887, 899, 907, 910, 918, 919, 923, 925, 944, 946, 950, 954, 956, 957, 958, 962, 976, 988, 992, 1010, 1016, 1017, 1024, 1026, 1058, 1060, 1183, 1186], "q = (1/2, 1/2, 1/2)": [79, 79, 101, 101, 109, 109, 114, 114, 122, 122, 135, 135, 149, 149, 154, 154, 160, 160, 170, 170, 175, 175, 182, 182, 186, 186, 187, 187, 193, 193, 196, 196, 202, 202, 216, 216, 228, 228, 235, 235, 241, 241, 244, 244, 257, 257, 265, 265, 269, 269, 282, 282, 287, 287, 299, 299, 311, 311, 313, 313, 321, 321, 325, 325, 328, 328, 340, 340, 346, 346, 361, 361, 369, 369, 372, 372, 381, 381, 384, 384, 387, 387, 397, 397, 411, 411, 415, 415, 436, 436, 436, 436, 449, 449, 453, 453, 462, 462, 474, 474, 480, 480, 492, 492, 501, 501, 510, 510, 528, 528, 534, 534, 555, 555, 558, 558, 560, 560, 578, 578, 594, 594, 679, 679, 704, 704, 724, 724, 846, 846, 863, 863, 875, 875, 886, 886, 889, 889, 935, 935, 937, 937, 941, 941, 954, 954, 966, 966, 972, 972, 995, 995, 1008, 1008, 1012, 1012, 1031, 1031, 1055, 1055, 1179, 1179], "q = (0, 0, 1/2)": [81, 89, 90, 91, 97, 103, 104, 109, 114, 119, 119, 123, 125, 131, 133, 136, 139, 142, 146, 154, 156, 162, 163, 168, 171, 175, 179, 185, 189, 190, 193, 196, 199, 202, 205, 210, 218, 219, 223, 230, 237, 239, 252, 255, 259, 269, 273, 275, 278, 279, 283, 286, 288, 293, 296, 299, 300, 302, 308, 312, 322, 324, 325, 332, 335, 339, 342, 343, 351, 351, 358, 359, 360, 361, 361, 366, 372, 382, 384, 391, 395, 395, 397, 401, 401, 408, 412, 417, 426, 430, 435, 443, 451, 458, 458, 466, 475, 477, 478, 479, 480, 483, 488, 490, 496, 498, 505, 514, 519, 521, 523, 529, 537, 552, 562, 569, 575, 580, 592, 602, 602, 608, 676, 677, 680, 688, 719, 721, 855, 858, 865, 874, 884, 885, 886, 886, 914, 915, 924, 925, 927, 929, 932, 937, 946, 952, 960, 962, 966, 971, 975, 975, 987, 1006, 1006, 1015, 1048, 1062, 1079, 1081, 1182, 1191], "q = (0, 1/2, 1/2)": [83, 83, 95, 95, 101, 101, 103, 103, 116, 116, 120, 120, 131, 131, 134, 134, 139, 139, 147, 147, 161, 161, 169, 169, 173, 173, 182, 182, 188, 188, 194, 194, 198, 198, 209, 209, 220, 220, 229, 229, 233, 233, 257, 257, 262, 262, 273, 273, 279, 279, 285, 285, 293, 293, 297, 297, 300, 300, 309, 309, 322, 322, 328, 328, 341, 341, 342, 342, 350, 350, 357, 357, 358, 358, 363, 363, 382, 382, 384, 384, 396, 396, 400, 400, 405, 405, 414, 414, 426, 426, 439, 439, 455, 455, 465, 465, 472, 472, 478, 478, 482, 482, 492, 492, 495, 495, 511, 511, 520, 520, 528, 528, 540, 540, 564, 564, 586, 586, 591, 591, 606, 606, 676, 676, 685, 685, 720, 720, 856, 856, 870, 870, 885, 885, 886, 886, 915, 915, 924, 924, 928, 928, 935, 935, 949, 949, 963, 963, 966, 966, 974, 974, 996, 996, 1013, 1013, 1055, 1055, 1080, 1080, 1186, 1186], "q = (1/2, 1/2, 0)": [83, 83, 95, 95, 104, 104, 113, 113, 117, 117, 126, 126, 132, 132, 135, 135, 147, 147, 161, 161, 165, 165, 174, 174, 176, 176, 180, 180, 189, 189, 197, 197, 198, 198, 204, 204, 209, 209, 217, 217, 230, 230, 239, 239, 256, 256, 261, 261, 263, 263, 272, 272, 286, 286, 293, 293, 298, 298, 308, 308, 313, 313, 325, 325, 330, 330, 335, 335, 341, 341, 362, 362, 369, 369, 374, 374, 379, 379, 383, 383, 392, 392, 398, 398, 403, 403, 417, 417, 427, 427, 440, 440, 445, 445, 456, 456, 476, 476, 486, 486, 499, 499, 503, 503, 513, 513, 520, 520, 531, 531, 539, 539, 548, 548, 554, 554, 563, 563, 583, 583, 594, 594, 673, 673, 696, 696, 729, 729, 856, 856, 865, 865, 872, 872, 892, 892, 909, 909, 919, 919, 925, 925, 944, 944, 950, 950, 955, 955, 967, 967, 974, 974, 1006, 1006, 1015, 1015, 1025, 1025, 1059, 1059, 1184, 1184]}, "dispersion_cm-1": {"(ζ, 0, 0)": {"ζ = 0": [0, 0, 0, 48, 69, 78, 86, 98, 106, 109, 115, 116, 120, 121, 130, 132, 133, "…", 1056, 1062, 1080, 1183, 1211], "ζ = 1/4*": [64, 71, 76, 83, 88, 91, 98, 104, 107, 114, 114, 119, 123, 124, 134, 139, "…", 1043, 1052, 1072, 1184, 1194], "ζ = 1/2": [78, 85, 95, 104, 106, 106, 108, 113, 114, 116, 121, 129, 130, 131, 135, "…", 1026, 1058, 1060, 1183, 1186]}, "(0, ζ, 0)": {"ζ = 0": [0, 0, 0, 50, 69, 78, 86, 98, 106, 109, 115, 116, 117, 121, 128, 132, 133, "…", 1053, 1056, 1062, 1205, 1205], "ζ = 1/4*": [15, 21, 33, 43, 62, 78, 89, 98, 102, 106, 109, 115, 118, 120, 131, "…", 1051, 1058, 1062, 1205, 1205], "ζ = 1/2": [30, 30, 42, 42, 64, 64, 90, 90, 105, 105, 110, 110, 120, 120, 133, 133, 134, 134, 141, 141, 154, 154, 160, 160, 169, 169, 176, 176, 183, 183, "…", 1003, 1003, 1017, 1017, 1048, 1048, 1060, 1060, 1205, 1205]}, "(0, 0, ζ)": {"ζ = 0": [0, 0, 0, 48, 69, 78, 86, 99, 106, 109, 116, 116, 119, 121, 129, 132, 133, "…", 1056, 1062, 1081, 1183, 1206], "ζ = 1/4*": [52, 56, 82, 84, 92, 93, 99, 107, 108, 110, 116, 122, 123, 126, 129, "…", 1061, 1067, 1082, 1182, 1197], "ζ = 1/2": [81, 89, 90, 91, 97, 103, 103, 109, 114, 119, 119, 123, 125, 131, 133, "…", 1062, 1079, 1081, 1182, 1191]}}, "density_of_states": {"bin_width_cm-1": 100, "percent_of_modes": [3, 17, 15, 16, 13, 11, 3, 1, 5, 10, 5, 1, 0]}, "mean_frequency_cm-1": 470, "mean_frequency_by_element_cm-1": {"Sr": 123, "Sc": 285, "Si": 591, "O": 499}, "debye_temperature_of_the_mean_frequency_K": 902, "widest_gap_cm-1": 115, "branch_groups": [{"branches": 122, "range_cm-1": [0, 632], "kinetic_energy_percent": {"O": 62, "Sc": 19, "Si": 14}}, {"branches": 6, "range_cm-1": [669, 730], "kinetic_energy_percent": {"Si": 50, "O": 48}}, {"branches": 32, "range_cm-1": [845, 1089], "kinetic_energy_percent": {"O": 69, "Si": 31}}, {"branches": 2, "range_cm-1": [1178, 1211], "kinetic_energy_percent": {"O": 83, "Si": 17}}], "zero_point_energy_meV_per_atom": 87.5, "vibrational_free_energy_meV_per_atom": {"50 K": 87, "100 K": 86, "200 K": 80, "298 K": 67, "600 K": -4, "1000 K": -150}, "vibrational_entropy_J_per_K_mol_atoms": {"50 K": 0.7, "100 K": 3.2, "200 K": 9.5, "298 K": 15.4, "600 K": 29.0, "1000 K": 40.7}, "isochoric_heat_capacity_J_per_K_mol_atoms": {"50 K": 1.8, "100 K": 5.9, "200 K": 12.6, "298 K": 16.6, "600 K": 21.9, "1000 K": 23.7}, "isochoric_specific_heat_at_298_K_J_per_g_K": 0.66, "mean_on_site_force_constant_N_per_m": {"Sr": 95, "Sc": 259, "Si": 735, "O": 315}, "rms_displacement_along_one_axis_at_298_K_Å": {"Sr": 0.086, "Sc": 0.066, "Si": 0.063, "O": 0.086}, "rms_displacement_along_one_axis_at_0_K_Å": {"Sr": 0.042, "Sc": 0.04, "Si": 0.04, "O": 0.057}, "rms_displacement_by_axis_at_298_K_Å": {"Sr": {"a": 0.083, "b": 0.088, "c": 0.085}, "Sc": {"a": 0.066, "b": 0.068, "c": 0.064}, "Si": {"a": 0.062, "b": 0.065, "c": 0.062}, "O": {"a": 0.085, "b": 0.087, "c": 0.087}}}, "ground_state": {"method": "r²SCAN", "program": "dft", "energy_above_hull_meV_per_atom": 0, "magnetic_order": "none"}, "notes_on_the_results": {"notes": ["The zone's boundary is listed only where a wave doubles the cell. The softest mode there has 40% of its kinetic energy on O, 26% on Sc, 20% on Si and 13% on Sr, and moves the atoms mostly along c."]}, "run_times": {"this_property": ["r²SCAN single point, 385 runs: from 27 s (54 atoms, 48 k-points) to 3.0 min (108 atoms, 24 k-points) on 16 vCPUs, summing to 7.1 h.", "r²SCAN DFPT permittivity and Born charges with their ground state (54 atoms, 20 k-points, further k-points of its own for the field's response): 38 s on 16 vCPUs (AMD EPYC).", "phonopy, phonon spectrum and thermal properties from given force constants (54 atoms): 20 s on 4 vCPUs (AMD EPYC).", "phonopy, phonon density of states from given force constants (54 atoms): 7 s on 4 vCPUs (AMD EPYC).", "phonopy, phonon dispersion from given force constants (54 atoms): 3 s on 4 vCPUs (AMD EPYC).", "Together these used 114 vCPU-hours."]}}